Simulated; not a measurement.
{"material": "amorphous Si₁O₁.₄₅N₀.₃₆ on SiGe", "family": "amorphous insulators on silicon, germanium and other cubic channels", "design": {"channel": "SiGe", "host": "Si", "guest": "Si", "share": 0.3, "nitrogen": 0.2}, "what": "one periodic stack of amorphous Si₁O₁.₄₅N₀.₃₆ and SiGe(001), with two interfaces", "formula": "Ge44N20O84Si93", "method": "A stack is periodic, with two abrupt interfaces on SiGe(001), and has no native oxide, interlayer, hydrogen or fixed charge. The insulator has just enough extra anions to take the electrons of the faces' cut bonds. The channel is an unstrained, ordered cell of eight atoms, and not a random alloy. The insulator was melted and quenched between the faces by the learned potential PET-MAD, with every mass set to 25 u, under restraints that keep the channel whole, its back bonds free of anions, the anions apart and the film unpolarised. Then r²SCAN relaxed it for up to about eight steps at one k-point, with the channel's inner planes held, and lined up the two sides by the potentials at their atoms. The insulator's edges are medians over 6 cells of the glass alone, which PET-MAD quenched and r²SCAN relaxed. They are from PBE0 with 1/ε∞ of exact exchange, in one snapshot of PET-MAD's zero-point and 300 K vibrations. The channel's edges are HSE06's at r²SCAN's lattice, with the valence edge raised as spin–orbit coupling raises r²SCAN's. The code is our DFT code, but for the channel's lattice and spin–orbit shift and the glass's ε∞, which are VASP's.", "check_against_measurements": {"summary": "This method failed its check, against internal photoemission from one group on 12 channels and photoemission from seven groups on silicon. Between channels, a change in the insulator's conduction edge over the channel's valence edge was 0.68 eV off (root mean square), where 0.5 was allowed and predicting no change gives 0.70. A change of insulator was 0.69 eV off for electrons, against 0.64, and 0.87 for holes, against 0.92. Without silica, both were about twice as far off as predicting no change. Against internal photoemission, the conduction edges of insulators other than silica lay 0.5 eV too low on silicon, on average, and 0.5 eV too high on germanium. Barriers for holes were 0.7 eV too high on average, and Al₂O₃'s and HfO₂'s on silicon 0.9 to 2.3 eV too high. Nine of the alloy channels weren't compared, SiGe among them. The channel's gap, which the barrier for electrons subtracts, is unchecked, as are the density, the permittivity and the bonds.", "properties": {}}, "caveats": ["The potential feels no long-range field, and it sets where the ions near the interface end up, and so the interface's dipole. Melting eight pairs again in r²SCAN moved their mean barriers by up to 0.7 eV, and the standard errors leave that out.", "A stack has a gap if r²SCAN gives it over 0.3 eV at its one k-point. The others are averaged in, and the mean is unsound if they are the majority.", "By our own rule, a cell is partly crystallised if its cations' strongest Bragg peak is over half a perfect crystal's. Glassy ones have 0.15 to 0.4 of it, and some lie between.", "The hybrid's gaps of these glasses can miss those of real films by about 2 eV either way. Silica's is 9.9 eV against a measured 8.9 (Afanas'ev and Stesmans, 2000)."], "this_stack": {"electron_barrier_ev": 3.57, "hole_barrier_ev": 2.948, "r2scan_gap_at_one_k_point_ev": 0.432}, "mean_of_all_stacks": {"electron_barrier_ev": null, "hole_barrier_ev": null, "percent_with_a_gap": 40.0}, "partly_crystallised": false, "strongest_bragg_peak_of_the_cations": 0.195, "mean_atom_of_the_channel_faces": {"bonds_to_insulator_anions": 1.875, "bonds_to_insulator_cations": 0.0, "bonds_along_the_face": 0.0, "share_with_under_four_bonds": 0.125}, "largest_force_left_ev_angstrom": 0.051, "quench_ps": 13.8, "structure_from_learned_potential": {"lattice_angstrom": [[11.106, 0.0, 0.0], [0.0, 11.106, 0.0], [0.0, 0.0, 33.666]], "sites_fractional": [["Si", 0.0163, 0.0089, 0.4155], ["Ge", 0.3006, 0.3015, 0.4195], ["Si", 0.955, 0.4474, 0.4133], ["Ge", 0.2818, 0.7861, 0.4131], ["Si", 0.5381, 0.0204, 0.4207], ["Ge", 0.7594, 0.2374, 0.4054], ["Si", 0.5025, 0.5128, 0.4051], ["Ge", 0.7006, 0.7299, 0.4107], ["Si", 0.1253, 0.3749, 0.3745], ["Ge", 0.393, 0.1345, 0.3781], ["Si", 0.121, 0.8675, 0.374], ["Ge", 0.3676, 0.6351, 0.3681], ["Si", 0.6204, 0.37, 0.3693], ["Ge", 0.8968, 0.119, 0.3671], ["Si", 0.6035, 0.8783, 0.3696], ["Ge", 0.8705, 0.6162, 0.3751], ["Si", 0.0121, 0.2537, 0.3292], ["Ge", 0.2526, 0.0035, 0.3348], ["Si", 0.998, 0.7457, 0.3322], ["Ge", 0.2415, 0.4999, 0.3303], ["Si", 0.5017, 0.2467, 0.3292], ["Ge", 0.7479, 0.9973, 0.3308], ["Si", 0.4985, 0.7497, 0.3274], ["Ge", 0.7461, 0.4992, 0.33], ["Si", 0.1223, 0.125, 0.2887], ["Ge", 0.3778, 0.375, 0.2887], ["Si", 0.1223, 0.625, 0.2887], ["Ge", 0.3778, 0.875, 0.2887], ["Si", 0.6223, 0.125, 0.2887], ["Ge", 0.8778, 0.375, 0.2887], ["Si", 0.6223, 0.625, 0.2887], ["Ge", 0.8778, 0.875, 0.2887], ["Si", 0.0027, 0.0, 0.2474], ["Ge", 0.2472, 0.25, 0.2474], ["Si", 0.0027, 0.5, 0.2474], ["Ge", 0.2472, 0.75, 0.2474], ["Si", 0.5027, 0.0, 0.2474], ["Ge", 0.7472, 0.25, 0.2474], ["Si", 0.5027, 0.5, 0.2474], ["Ge", 0.7472, 0.75, 0.2474], ["Si", 0.1223, 0.375, 0.2062], ["Ge", 0.3778, 0.125, 0.2062], ["Si", 0.1223, 0.875, 0.2062], ["Ge", 0.3778, 0.625, 0.2062], ["Si", 0.6223, 0.375, 0.2062], ["Ge", 0.8778, 0.125, 0.2062], ["Si", 0.6223, 0.875, 0.2062], ["Ge", 0.8778, 0.625, 0.2062], ["Si", 0.0027, 0.25, 0.1649], ["Ge", 0.2472, 0.0, 0.1649], ["Si", 0.0027, 0.75, 0.1649], ["Ge", 0.2472, 0.5, 0.1649], ["Si", 0.5027, 0.25, 0.1649], ["Ge", 0.7472, 0.0, 0.1649], ["Si", 0.5027, 0.75, 0.1649], ["Ge", 0.7472, 0.5, 0.1649], ["Si", 0.1223, 0.125, 0.1237], ["Ge", 0.3778, 0.375, 0.1237], ["Si", 0.1223, 0.625, 0.1237], ["Ge", 0.3778, 0.875, 0.1237], ["Si", 0.6223, 0.125, 0.1237], ["Ge", 0.8778, 0.375, 0.1237], ["Si", 0.6223, 0.625, 0.1237], ["Ge", 0.8778, 0.875, 0.1237], ["Si", 0.0079, 0.996, 0.0827], ["Ge", 0.2429, 0.2576, 0.0818], ["Si", 0.0006, 0.5065, 0.0835], ["Ge", 0.2536, 0.749, 0.0794], ["Si", 0.5009, 0.0001, 0.082], ["Ge", 0.7525, 0.2423, 0.0838], ["Si", 0.5041, 0.5001, 0.0815], ["Ge", 0.7516, 0.7454, 0.0802], ["Si", 0.1071, 0.3812, 0.0409], ["Ge", 0.3863, 0.141, 0.0427], ["Si", 0.1353, 0.8869, 0.0386], ["Ge", 0.3903, 0.6286, 0.037], ["Si", 0.6324, 0.3718, 0.0438], ["Ge", 0.8753, 0.1103, 0.0432], ["Si", 0.6211, 0.8724, 0.0416], ["Ge", 0.9064, 0.641, 0.0362], ["Si", 0.9985, 0.2305, 0.0036], ["Ge", 0.2336, 0.0538, 0.9999], ["Si", 0.0054, 0.807, 0.99], ["Ge", 0.2386, 0.5088, 0.0005], ["Si", 0.5472, 0.2188, 0.0031], ["Ge", 0.7496, 0.9848, 0.9982], ["Si", 0.5259, 0.7487, 0.9944], ["Ge", 0.7953, 0.4708, 0.011], ["O", 0.8908, 0.0273, 0.5618], ["O", 0.3925, 0.9526, 0.895], ["O", 0.317, 0.3901, 0.9761], ["O", 0.0143, 0.448, 0.8326], ["O", 0.1645, 0.6671, 0.7296], ["Si", 0.8564, 0.3523, 0.9317], ["Si", 0.1285, 0.9378, 0.8387], ["N", 0.4391, 0.1395, 0.7308], ["O", 0.2965, 0.4841, 0.7381], ["Si", 0.6762, 0.6334, 0.6604], ["N", 0.0542, 0.6492, 0.5194], ["O", 0.1071, 0.1474, 0.9872], ["N", 0.0909, 0.8191, 0.6755], ["Si", 0.6537, 0.5556, 0.946], ["O", 0.2905, 0.0577, 0.9513], ["O", 0.5588, 0.079, 0.611], ["Si", 0.1526, 0.4345, 0.8172], ["N", 0.8249, 0.1384, 0.6267], ["Si", 0.9301, 0.1577, 0.7161], ["O", 0.5156, 0.9316, 0.6958], ["O", 0.2839, 0.0148, 0.4987], ["N", 0.7944, 0.7955, 0.8886], ["O", 0.2843, 0.7366, 0.9071], ["O", 0.112, 0.1608, 0.5174], ["N", 0.0747, 0.8106, 0.9432], ["O", 0.7093, 0.9577, 0.9472], ["O", 0.7423, 0.8354, 0.7475], ["Si", 0.4747, 0.8236, 0.6668], ["Si", 0.0168, 0.2621, 0.5295], ["Si", 0.5776, 0.3463, 0.815], ["Si", 0.2297, 0.8722, 0.6905], ["N", 0.9102, 0.3936, 0.6432], ["Si", 0.047, 0.7029, 0.7051], ["O", 0.6498, 0.0429, 0.7494], ["O", 0.8694, 0.0237, 0.7161], ["Si", 0.9426, 0.106, 0.8018], ["Si", 0.0457, 0.9161, 0.9059], ["O", 0.8793, 0.872, 0.991], ["N", 0.4935, 0.6219, 0.5528], ["O", 0.043, 0.3915, 0.5086], ["O", 0.3239, 0.1857, 0.8821], ["O", 0.5276, 0.4949, 0.9601], ["O", 0.243, 0.8824, 0.815], ["O", 0.8626, 0.6282, 0.8359], ["O", 0.407, 0.4277, 0.4291], ["Si", 0.3208, 0.8595, 0.7746], ["O", 0.9789, 0.3945, 0.9096], ["O", 0.7159, 0.8331, 0.4522], ["O", 0.7761, 0.2746, 0.9008], ["Si", 0.0999, 0.6473, 0.5667], ["O", 0.0207, 0.5333, 0.4479], ["O", 0.0574, 0.7518, 0.5968], ["O", 0.4842, 0.9633, 0.4626], ["Si", 0.5765, 0.399, 0.6544], ["O", 0.6675, 0.4632, 0.8202], ["O", 0.9477, 0.7292, 0.7387], ["O", 0.696, 0.1702, 0.5588], ["Si", 0.5646, 0.5778, 0.5926], ["O", 0.0594, 0.5192, 0.5864], ["Si", 0.2582, 0.61, 0.7602], ["O", 0.504, 0.26, 0.9591], ["O", 0.1797, 0.3339, 0.7836], ["N", 0.0216, 0.8425, 0.8597], ["O", 0.5551, 0.707, 0.6745], ["Si", 0.2018, 0.1253, 0.4807], ["Si", 0.2158, 0.0469, 0.6237], ["N", 0.6865, 0.6351, 0.6111], ["N", 0.0475, 0.6223, 0.8906], ["Si", 0.4643, 0.9833, 0.5918], ["O", 0.1732, 0.5891, 0.9594], ["Si", 0.5104, 0.0118, 0.7369], ["Si", 0.7342, 0.5929, 0.8127], ["O", 0.735, 0.0458, 0.876], ["O", 0.1177, 0.0687, 0.4436], ["Si", 0.678, 0.1636, 0.6069], ["Si", 0.0306, 0.8533, 0.6299], ["Si", 0.4374, 0.3858, 0.9498], ["N", 0.7746, 0.4647, 0.9557], ["O", 0.3677, 0.797, 0.5103], ["O", 0.8446, 0.0014, 0.7923], ["O", 0.487, 0.9674, 0.5438], ["O", 0.7568, 0.607, 0.7654], ["Si", 0.0163, 0.4517, 0.6777], ["Si", 0.805, 0.1085, 0.5341], ["Si", 0.0312, 0.3953, 0.609], ["Si", 0.761, 0.1841, 0.8625], ["N", 0.2059, 0.4052, 0.864], ["O", 0.0221, 0.286, 0.5773], ["Si", 0.0368, 0.528, 0.4949], ["Si", 0.0593, 0.4692, 0.8789], ["O", 0.3522, 0.7152, 0.7708], ["Si", 0.658, 0.7213, 0.8782], ["Si", 0.8037, 0.7107, 0.7352], ["O", 0.8845, 0.2181, 0.5158], ["Si", 0.9192, 0.028, 0.6091], ["O", 0.4135, 0.3986, 0.9038], ["O", 0.3377, 0.7817, 0.6774], ["O", 0.4793, 0.8634, 0.6195], ["N", 0.1299, 0.3903, 0.6488], ["O", 0.9083, 0.2719, 0.9681], ["Si", 0.3411, 0.3285, 0.8696], ["O", 0.8873, 0.1864, 0.8375], ["Si", 0.4951, 0.2697, 0.7295], ["O", 0.8285, 0.2528, 0.7004], ["Si", 0.7884, 0.9452, 0.9073], ["O", 0.8884, 0.8943, 0.6286], ["Si", 0.4081, 0.8189, 0.9134], ["O", 0.7821, 0.6853, 0.6888], ["O", 0.0576, 0.4183, 0.7234], ["O", 0.2405, 0.2742, 0.7084], ["O", 0.195, 0.5653, 0.8008], ["Si", 0.7638, 0.9723, 0.4561], ["N", 0.6808, 0.0809, 0.4289], ["O", 0.6589, 0.4956, 0.6776], ["N", 0.6683, 0.2907, 0.6355], ["O", 0.5577, 0.3365, 0.7665], ["O", 0.235, 0.9006, 0.7376], ["N", 0.1601, 0.9986, 0.8854], ["O", 0.4471, 0.9293, 0.7719], ["O", 0.6445, 0.1177, 0.9987], ["O", 0.6423, 0.6776, 0.9739], ["Si", 0.1605, 0.2526, 0.6687], ["Si", 0.8153, 0.2755, 0.6525], ["Si", 0.3732, 0.6935, 0.5437], ["O", 0.6504, 0.2344, 0.8351], ["O", 0.3219, 0.0185, 0.5921], ["O", 0.6448, 0.6945, 0.8309], ["O", 0.0044, 0.5953, 0.676], ["O", 0.9636, 0.1868, 0.7619], ["N", 0.0744, 0.9977, 0.6142], ["Si", 0.4071, 0.9399, 0.5038], ["O", 0.2491, 0.6637, 0.5648], ["O", 0.07, 0.0426, 0.8114], ["O", 0.5306, 0.7767, 0.8917], ["Si", 0.2916, 0.0566, 0.9035], ["O", 0.2225, 0.1897, 0.6312], ["O", 0.7541, 0.0174, 0.5012], ["Si", 0.1944, 0.3771, 0.738], ["O", 0.9049, 0.9636, 0.4427], ["O", 0.0437, 0.1728, 0.6855], ["Si", 0.7767, 0.9748, 0.7507], ["O", 0.4892, 0.3456, 0.6892], ["O", 0.5939, 0.6113, 0.4263], ["O", 0.5043, 0.4639, 0.6175], ["O", 0.4385, 0.8116, 0.9612], ["Si", 0.1523, 0.6864, 0.9241], ["O", 0.9261, 0.991, 0.917], ["N", 0.2786, 0.2443, 0.4665], ["O", 0.2573, 0.9935, 0.6663], ["N", 0.8602, 0.3435, 0.4287], ["O", 0.4377, 0.3451, 0.8322], ["Si", 0.9296, 0.7196, 0.8674], ["O", 0.663, 0.5888, 0.8998]]}, "structure_after_r2scan": {"lattice_angstrom": [[11.106, 0.0, 0.0], [0.0, 11.106, 0.0], [0.0, 0.0, 33.666]], "sites_fractional": [["Si", 0.0119, 0.0077, 0.4155], ["Ge", 0.2988, 0.3028, 0.4214], ["Si", 0.9517, 0.4476, 0.4135], ["Ge", 0.2966, 0.8041, 0.4091], ["Si", 0.5351, 0.0201, 0.4216], ["Ge", 0.7562, 0.2351, 0.406], ["Si", 0.5031, 0.5105, 0.406], ["Ge", 0.6968, 0.7293, 0.4118], ["Si", 0.1253, 0.3756, 0.374], ["Ge", 0.3896, 0.1312, 0.3778], ["Si", 0.1166, 0.8638, 0.3753], ["Ge", 0.3676, 0.6336, 0.369], ["Si", 0.6197, 0.3685, 0.3698], ["Ge", 0.8946, 0.1178, 0.3671], ["Si", 0.6029, 0.8789, 0.3696], ["Ge", 0.8668, 0.619, 0.3746], ["Si", 0.0106, 0.2531, 0.3297], ["Ge", 0.2491, 0.0006, 0.335], ["Si", 0.9974, 0.7457, 0.332], ["Ge", 0.2428, 0.5, 0.3303], ["Si", 0.5005, 0.2466, 0.3297], ["Ge", 0.7469, 0.9961, 0.3306], ["Si", 0.4977, 0.7489, 0.328], ["Ge", 0.7446, 0.497, 0.3303], ["Si", 0.1223, 0.125, 0.2887], ["Ge", 0.3778, 0.375, 0.2887], ["Si", 0.1223, 0.625, 0.2887], ["Ge", 0.3778, 0.875, 0.2887], ["Si", 0.6223, 0.125, 0.2887], ["Ge", 0.8778, 0.375, 0.2887], ["Si", 0.6223, 0.625, 0.2887], ["Ge", 0.8778, 0.875, 0.2887], ["Si", 0.0027, 0.0, 0.2474], ["Ge", 0.2472, 0.25, 0.2474], ["Si", 0.0027, 0.5, 0.2474], ["Ge", 0.2472, 0.75, 0.2474], ["Si", 0.5027, 0.0, 0.2474], ["Ge", 0.7472, 0.25, 0.2474], ["Si", 0.5027, 0.5, 0.2474], ["Ge", 0.7472, 0.75, 0.2474], ["Si", 0.1223, 0.375, 0.2062], ["Ge", 0.3778, 0.125, 0.2062], ["Si", 0.1223, 0.875, 0.2062], ["Ge", 0.3778, 0.625, 0.2062], ["Si", 0.6223, 0.375, 0.2062], ["Ge", 0.8778, 0.125, 0.2062], ["Si", 0.6223, 0.875, 0.2062], ["Ge", 0.8778, 0.625, 0.2062], ["Si", 0.0027, 0.25, 0.1649], ["Ge", 0.2472, 0.0, 0.1649], ["Si", 0.0027, 0.75, 0.1649], ["Ge", 0.2472, 0.5, 0.1649], ["Si", 0.5027, 0.25, 0.1649], ["Ge", 0.7472, 0.0, 0.1649], ["Si", 0.5027, 0.75, 0.1649], ["Ge", 0.7472, 0.5, 0.1649], ["Si", 0.1223, 0.125, 0.1237], ["Ge", 0.3778, 0.375, 0.1237], ["Si", 0.1223, 0.625, 0.1237], ["Ge", 0.3778, 0.875, 0.1237], ["Si", 0.6223, 0.125, 0.1237], ["Ge", 0.8778, 0.375, 0.1237], ["Si", 0.6223, 0.625, 0.1237], ["Ge", 0.8778, 0.875, 0.1237], ["Si", 0.005, 0.998, 0.0832], ["Ge", 0.2442, 0.2568, 0.0824], ["Si", 0.9989, 0.507, 0.0838], ["Ge", 0.2516, 0.7517, 0.0796], ["Si", 0.4975, 0.0012, 0.0822], ["Ge", 0.7498, 0.2453, 0.0842], ["Si", 0.5002, 0.5033, 0.0818], ["Ge", 0.7498, 0.7451, 0.0802], ["Si", 0.1089, 0.3812, 0.0431], ["Ge", 0.3808, 0.1387, 0.0414], ["Si", 0.1307, 0.8884, 0.0387], ["Ge", 0.3841, 0.6291, 0.0365], ["Si", 0.6238, 0.3711, 0.0441], ["Ge", 0.8698, 0.1108, 0.0439], ["Si", 0.6164, 0.8721, 0.042], ["Ge", 0.9046, 0.6395, 0.0356], ["Si", 0.9943, 0.2372, 0.0078], ["Ge", 0.2216, 0.0579, 0.9993], ["Si", 0.9979, 0.8078, 0.9918], ["Ge", 0.2326, 0.5078, 0.0013], ["Si", 0.5414, 0.2203, 0.0031], ["Ge", 0.7421, 0.9851, 0.9997], ["Si", 0.5168, 0.7506, 0.9954], ["Ge", 0.7805, 0.4772, 0.0102], ["O", 0.876, 0.0244, 0.5625], ["O", 0.3781, 0.9545, 0.8964], ["O", 0.3096, 0.3864, 0.9778], ["O", 0.9902, 0.4395, 0.8371], ["O", 0.1525, 0.6577, 0.7265], ["Si", 0.8486, 0.3577, 0.935], ["Si", 0.1121, 0.9379, 0.8393], ["N", 0.4165, 0.1383, 0.7387], ["O", 0.2776, 0.4735, 0.7418], ["Si", 0.6556, 0.6308, 0.6619], ["N", 0.0353, 0.6468, 0.5201], ["O", 0.0948, 0.1532, 0.9869], ["N", 0.075, 0.8155, 0.6753], ["Si", 0.6385, 0.5584, 0.9451], ["O", 0.2781, 0.0704, 0.9509], ["O", 0.5429, 0.0807, 0.6109], ["Si", 0.1243, 0.4289, 0.8176], ["N", 0.8094, 0.1373, 0.627], ["Si", 0.9107, 0.1573, 0.7159], ["O", 0.4919, 0.9391, 0.6961], ["O", 0.2761, 0.0117, 0.4975], ["N", 0.7816, 0.7967, 0.8894], ["O", 0.274, 0.7365, 0.9087], ["O", 0.1034, 0.1597, 0.5161], ["N", 0.0644, 0.81, 0.9446], ["O", 0.6986, 0.9538, 0.9491], ["O", 0.7296, 0.8324, 0.7468], ["Si", 0.4595, 0.8266, 0.6678], ["Si", 0.007, 0.2592, 0.5291], ["Si", 0.5659, 0.3482, 0.8167], ["Si", 0.2135, 0.8678, 0.6906], ["N", 0.8974, 0.3906, 0.6422], ["Si", 0.0323, 0.6976, 0.7041], ["O", 0.6299, 0.0382, 0.7504], ["O", 0.8487, 0.0242, 0.7159], ["Si", 0.9243, 0.1043, 0.8017], ["Si", 0.0336, 0.9151, 0.907], ["O", 0.8733, 0.8755, 0.9931], ["N", 0.4716, 0.6092, 0.5533], ["O", 0.0306, 0.3884, 0.5079], ["O", 0.3087, 0.1859, 0.8802], ["O", 0.5131, 0.4972, 0.9589], ["O", 0.2262, 0.8824, 0.8157], ["O", 0.8489, 0.6282, 0.8372], ["O", 0.4064, 0.4263, 0.4299], ["Si", 0.3018, 0.8517, 0.7753], ["O", 0.9761, 0.3941, 0.9151], ["O", 0.7153, 0.8326, 0.4526], ["O", 0.7766, 0.2703, 0.9049], ["Si", 0.0848, 0.6462, 0.5669], ["O", 0.0149, 0.5323, 0.448], ["O", 0.0375, 0.7472, 0.5973], ["O", 0.4827, 0.9656, 0.464], ["Si", 0.5582, 0.3937, 0.6558], ["O", 0.6526, 0.4671, 0.8218], ["O", 0.9352, 0.7239, 0.7386], ["O", 0.6835, 0.1699, 0.5588], ["Si", 0.5404, 0.5699, 0.5941], ["O", 0.0539, 0.5156, 0.5866], ["Si", 0.2337, 0.602, 0.7609], ["O", 0.4986, 0.2616, 0.959], ["O", 0.1509, 0.3261, 0.785], ["N", 0.0081, 0.8417, 0.8611], ["O", 0.5437, 0.7142, 0.6776], ["Si", 0.1958, 0.1241, 0.4802], ["Si", 0.2001, 0.0436, 0.6244], ["N", 0.6603, 0.6295, 0.6126], ["N", 0.0351, 0.6219, 0.8919], ["Si", 0.4497, 0.9824, 0.5925], ["O", 0.1644, 0.5873, 0.9603], ["Si", 0.4889, 0.0096, 0.7391], ["Si", 0.7213, 0.5949, 0.8132], ["O", 0.7226, 0.0483, 0.8787], ["O", 0.1154, 0.0719, 0.4419], ["Si", 0.6632, 0.1636, 0.6068], ["Si", 0.0138, 0.8503, 0.6299], ["Si", 0.4263, 0.3842, 0.9498], ["N", 0.7609, 0.471, 0.9553], ["O", 0.3623, 0.7942, 0.5092], ["O", 0.8259, 0.0002, 0.7923], ["O", 0.4736, 0.9653, 0.5447], ["O", 0.7452, 0.6058, 0.7662], ["Si", 0.0013, 0.4484, 0.6772], ["Si", 0.7927, 0.1068, 0.5345], ["Si", 0.0211, 0.3919, 0.6088], ["Si", 0.7511, 0.186, 0.8653], ["N", 0.1902, 0.4064, 0.8634], ["O", 0.0131, 0.2827, 0.5769], ["Si", 0.0251, 0.526, 0.4952], ["Si", 0.0477, 0.4679, 0.8814], ["O", 0.3263, 0.7057, 0.7741], ["Si", 0.6449, 0.7251, 0.8779], ["Si", 0.7907, 0.7072, 0.7348], ["O", 0.8745, 0.2144, 0.516], ["Si", 0.9037, 0.0257, 0.6098], ["O", 0.3948, 0.3956, 0.9044], ["O", 0.3232, 0.7798, 0.6774], ["O", 0.4665, 0.8636, 0.6203], ["N", 0.1167, 0.3866, 0.6494], ["O", 0.894, 0.2996, 0.9777], ["Si", 0.3256, 0.3295, 0.8688], ["O", 0.8725, 0.1852, 0.8381], ["Si", 0.4819, 0.2635, 0.7328], ["O", 0.8113, 0.2545, 0.7002], ["Si", 0.7766, 0.9452, 0.9089], ["O", 0.8721, 0.8925, 0.6295], ["Si", 0.3964, 0.8209, 0.9142], ["O", 0.7675, 0.677, 0.689], ["O", 0.0386, 0.4141, 0.7232], ["O", 0.2202, 0.2668, 0.71], ["O", 0.155, 0.5606, 0.799], ["Si", 0.7601, 0.973, 0.4565], ["N", 0.6773, 0.0811, 0.4291], ["O", 0.6342, 0.4941, 0.6796], ["N", 0.6537, 0.291, 0.6353], ["O", 0.5516, 0.3325, 0.7682], ["O", 0.217, 0.8917, 0.7381], ["N", 0.1457, 0.9991, 0.8859], ["O", 0.4304, 0.9166, 0.7722], ["O", 0.6437, 0.1236, 0.9989], ["O", 0.6317, 0.6764, 0.975], ["Si", 0.1439, 0.2484, 0.6693], ["Si", 0.8005, 0.2753, 0.652], ["Si", 0.359, 0.6915, 0.5431], ["O", 0.6384, 0.2418, 0.8402], ["O", 0.307, 0.015, 0.5931], ["O", 0.633, 0.6991, 0.8306], ["O", 0.9874, 0.5914, 0.6751], ["O", 0.9438, 0.1855, 0.7619], ["N", 0.0588, 0.9944, 0.6146], ["Si", 0.3997, 0.9384, 0.5036], ["O", 0.2324, 0.6731, 0.5639], ["O", 0.0513, 0.0407, 0.8118], ["O", 0.5185, 0.7812, 0.892], ["Si", 0.2771, 0.0594, 0.903], ["O", 0.2072, 0.1859, 0.6321], ["O", 0.7427, 0.0157, 0.5016], ["Si", 0.1726, 0.3691, 0.7394], ["O", 0.9024, 0.969, 0.4448], ["O", 0.0247, 0.1701, 0.6852], ["Si", 0.7581, 0.9728, 0.7506], ["O", 0.4775, 0.3321, 0.6911], ["O", 0.5948, 0.6088, 0.4276], ["O", 0.4809, 0.4568, 0.6196], ["O", 0.4301, 0.8141, 0.9621], ["Si", 0.1414, 0.6857, 0.9252], ["O", 0.9145, 0.9895, 0.9191], ["N", 0.2775, 0.2437, 0.4681], ["O", 0.2393, 0.9911, 0.6674], ["N", 0.8554, 0.3454, 0.4285], ["O", 0.4248, 0.3485, 0.8325], ["Si", 0.9166, 0.7188, 0.8686], ["O", 0.6468, 0.5922, 0.8992]]}, "definitions": "The barrier for holes is the channel's valence edge less the insulator's, and that for electrons is the insulator's conduction edge less the channel's. By our own rule, the glass's valence edge passes over one filled level for every 20 anions, which in oxides usually puts it 0.2 to 0.7 eV under the highest, and with nitrogen can put it further. Its conduction edge passes over up to as many empty levels that are spread over fewer than ten atoms.", "notes_on_the_results": {"why_null": "Most of this design's stacks have no gap, so charge can cross their interfaces and pin the line-up. The mean barriers are left null, as are those of each stack with no gap."}, "run_times": ["r²SCAN and HSE06 on the channel's crystal in our DFT code (8 atoms): 40 s on 16 vCPUs (AMD EPYC).", "melt, quench and vibrations of the glass with PET-MAD, 6 runs (121 atoms): 1,526 to 1,768 s each on 4 vCPUs (Intel Xeon).", "r²SCAN relaxation of the glass in our DFT code, 6 runs (121 atoms): 119 to 493 s each on 16 vCPUs (AMD EPYC, Intel Xeon).", "levels of the glass in our DFT code, once with HSE06 and twice with dielectric-dependent PBE0, 6 runs (121 atoms): 172 to 542 s each on 16 vCPUs (AMD EPYC, Intel Xeon).", "melt and quench of the insulator on the channel with PET-MAD, 10 runs (241 atoms): 733 to 1,378 s each on 16 vCPUs (AMD EPYC, Intel Xeon).", "r²SCAN relaxation of the stack in our DFT code, 10 runs (241 atoms): 123 to 526 s each on 16 vCPUs (AMD EPYC, Intel Xeon)."]}